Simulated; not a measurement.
{"formula": "Sr2ZnZrS5", "space_group": "Cmc2_1", "property": "large polarons", "method": {"name": "r²SCAN, by Fröhlich's model and Feynman's solution of it, from the band masses, the Born charges and the vibrations at Γ", "program": "dft", "known_error": "In our tests on six simple semiconductors and halides, the electrons' coupling lay within 20% of the value that follows from measurements in five (listed by Devreese, arXiv:cond-mat/0004497) and was half of it in CuCl (whose measured phonon we took from memory), and holes, edges of d or f bands and compounds of Pb, Bi or Po weren't tested."}, "notes": ["Masses are in electron masses, at the polar phonons' energy from each band edge, and α is the Fröhlich coupling. The model leaves out short-range forces, which can trap a carrier whatever its α.", "Here k is in the reciprocal vectors of the cell that is given.", "The remaining notes are on the crystal's structure and ground state.", "The gap in r²SCAN is typically 20 to 30% too narrow, by our tests."], "caution": "Some of these results are doubtful; see the notes after them.", "values": {"electron_frohlich_coupling": 2.35, "electron_polaron_binding_meV": 73, "electron_polaron_mass_m_e": 1.1, "hole_frohlich_coupling": 2.54, "hole_polaron_binding_meV": 80, "hole_polaron_mass_m_e": 1.5, "mean_longitudinal_polar_phonon_meV": 30}, "structure": {"cell": {"a": 3.896, "b": 17.251, "c": 12.275}, "sites": [["Sr", "4a", 0, 0.1079, 0], ["Sr", "4a", 0, 0.1251, 0.371], ["Zn", "4a", 0, 0.4451, 0.237], ["Zr", "4a", 0, 0.2106, 0.6656], ["S", "4a", 0, 0.0595, 0.6343], ["S", "4a", 0, 0.2851, 0.0246], ["S", "4a", 0, 0.3045, 0.3075], ["S", "4a", 0, 0.3546, 0.6798], ["S", "4a", 0, 0.4999, 0.4029]], "relaxed_in": "r²SCAN", "starting_structure": "a calculated one from the Alexandria database"}, "ground_state": {"method": "r²SCAN", "program": "dft", "energy_above_hull_meV_per_atom": 20, "magnetic_order": "none"}, "notes_on_the_results": {"notes": ["ε∞ is 6.00 and ε₀ is 25.2, and 1/ε∞ − 1/ε₀, as a mean over directions, is 0.124. The longitudinal polar modes that screen most lie between 12 and 44 meV. One mean stands for them only roughly.", "Electrons, at the zone-boundary point k = (0, 1, 0): the conductivity mass is 0.57, and α uses ⟨√m⟩² = 0.78. Summed over the polar modes, α is 2.35, and with a mean phonon of 30 meV the length √(ħ/2mω) is 12.8 Å. The polaron is bound by 72.9 meV, and its mass is 1.1. With the band's anisotropy, the coupling is taken to add to the polaron's mass as α = 3.25 would in a round band. By direction and band, the masses run from about 0.25 to 4.0 or more, so one mass stands for them only roughly.", "Holes, at Γ: the conductivity mass is 0.78, and α uses ⟨√m⟩² = 0.89. Summed over the polar modes, α is 2.54, and with a mean phonon of 31 meV the length √(ħ/2mω) is 11.8 Å. The polaron is bound by 80.2 meV, and its mass is 1.5. With the band's anisotropy, the coupling is taken to add to the polaron's mass as α = 3.15 would in a round band. By direction and band, the masses run from about 0.34 to 1.5 or more, so one mass stands for them only roughly.", "With so narrow a calculated gap, ε∞ and a light band's mass can be far off, and the polarons' values with them."]}, "run_times": {"this_property": ["r²SCAN DFPT Γ-point phonons, permittivity and Born charges with their ground state (18 atoms, 81 k-points, further k-points of its own for the field's response): 2.3 min on 16 vCPUs (AMD EPYC).", "r²SCAN single point with band energies, 2 runs (18 atoms, 24 k-points, bands at 56 k-points): 17 to 20 s each on 16 vCPUs (AMD EPYC).", "Together these used 47 vCPU-minutes."]}}